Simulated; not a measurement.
{"formula": "NbRuAs", "space_group": "F-43m", "property": "elastic stiffness", "method": {"name": "r²SCAN, from the stresses under strains of about 1% with the atoms relaxed, at 0 K", "program": "dft", "known_error": "In our tests of r²SCAN on semiconductors and insulators without moments, the bulk modulus was typically 6% from the measured one (167 crystals), and the shear modulus 4%, mostly too high (57)."}, "notes": ["The constants are the independent ones, in Voigt's notation.", "The first three moduli are a polycrystal's, as Hill's means of Reuss's and Voigt's bounds, and they give the sound speeds and the Debye temperature. The hydrostatic bulk modulus is a single crystal's, in the limit of zero pressure. The minimum conductivity is Cahill's estimate of what vibrations alone would carry in the same solid fully disordered, at high temperature, and isn't the crystal's.", "An elastically stable crystal can still have unstable vibrations."], "values": {"bulk_modulus_GPa": 198, "shear_modulus_GPa": 74.0, "young_modulus_GPa": 197, "poisson_ratio": 0.33, "elastically_stable": true, "elastic_constants_GPa": {"C11": 279, "C12": 158, "C44": 84.6}, "density_g_per_cm3": 8.54, "hydrostatic_bulk_modulus_GPa": 198, "bulk_modulus_bounds_GPa": [198, 198], "shear_modulus_bounds_GPa": [72.9, 75.0], "universal_anisotropy_index": 0.14, "bulk_over_shear_modulus": 2.68, "young_moduli_along_x_y_z_GPa": [165, 165, 165], "linear_compressibilities_along_x_y_z_per_TPa": [1.68, 1.68, 1.68], "longitudinal_sound_speed_km_per_s": 5.89, "transverse_sound_speed_km_per_s": 2.94, "mean_sound_speed_km_per_s": 3.3, "debye_temperature_K": 379, "minimum_lattice_thermal_conductivity_W_per_m_K": 0.98}, "structure": {"cell": {"a": 5.935}, "sites": [["Nb", "4a", 0, 0, 0], ["Ru", "4c", 0.25, 0.25, 0.25], ["As", "4b", 0.5, 0.5, 0.5]], "relaxed_in": "r²SCAN", "starting_structure": "a calculated one from the Alexandria database"}, "ground_state": {"method": "r²SCAN", "program": "dft", "energy_above_hull_meV_per_atom": 0, "magnetic_order": "none"}, "notes_on_the_results": {"notes": ["The remaining notes are on the crystal's structure and ground state.", "At its size, the gap in r²SCAN is typically 20 to 40% too narrow, by our tests, and can be under half the real one."]}, "run_times": {"this_property": ["r²SCAN relaxation in a fixed cell for the elastic constants, 2 runs (3 atoms, 1,024 k-points): 21 s (3 steps) and 32 s (4 steps) on 4 vCPUs (Intel Xeon)."]}}